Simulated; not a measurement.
{"series": "A molecule breaks one of a surface atom's bonds (the proton's relay: none; the surface: amorphous Si₃N₄ with 4.3 F and 4.3 NH per nm²; the site: 2; the bond: to *N (a back bond); the atom's end groups: F; the atom's bonds to the solid: 3)", "what_changes": "the etchant", "about": "These values are gathered from the members' own records, and the series may have further members that aren't given here. A pair of members is compared in the methods that have both. The methods disagree on it if two put it in opposite orders, each by more than any stated margin, and it's otherwise too close to tell if one is within that margin. Signs are counted likewise. A percentage is null where the mean size is within the margin. Agreement between methods doesn't show that they're right.", "quantities": [{"quantity": "the barrier from the lowest earlier minimum on the surface to the saddle, in eV", "methods_and_checks": ["Plane-wave PAW DFT on slabs in VASP 6.6.1, with no zero-point terms. A learned potential proposed the structures, r²SCAN+rVV10 converged them, and any other method is a single point on those. Where 17 saddles from the same search were set against experiments, mostly for small molecules on silicon and metals, r²SCAN+rVV10's energy from the gas was off by 0.38 eV on average (70% of their mean size), and too low in 16. Against seven measured activation energies of eliminations from silanes, halodisilanes and germanes in the gas, r²SCAN+rVV10 with zero-point terms was off by 0.18 eV on average (8%), and missed our mark on the changes between like reactions (0.28 eV off, or about 100% of their mean size). On those molecules ωB97M-V (7%) and CCSD(T) (5%) met our marks. The highest step of one atom's removal didn't predict the measured activation energies of eight whole etches of Si and SiO₂, and missed our mark. Three of those, all by halogens or their atoms, had a stage for which no path to a stable product was found, and the other five were off by 0.8 eV on average (about 80%). These checks, and any counts of repeated searches, are from calculations in our DFT code, another code. The quickest 26 of 28 steps that were searched afresh in both codes had the same sort of outcome, though in one a search found only a part of the path. Their r²SCAN+rVV10 barriers and other energies differed by a mean 0.018 eV (under 2%), and by at most 0.05 eV but for two reaction energies (0.13 and 0.28 eV), whose searches probably found different products. The other 2 weren't compared. RPBE has no dispersion term, so can put a state that dispersion binds, as it does a large adsorbed molecule, far too high. The methods' agreement is therefore also counted without it."], "agreement": {"margin": 0.03, "all methods but RPBE": {"on_each_pair's_order": {"agree": 3, "disagree": 0}}, "all methods": {"on_each_pair's_order": {"agree": 3, "disagree": 0}}, "HSE06-D3(BJ) against r²SCAN+rVV10": {"on_each_pair's_order": {"agree": 3, "disagree": 0}, "mean_difference": 0.09, "mean_absolute_difference_as_percent_of_the_mean_size": 7.6}, "rev-vdW-DF2 against r²SCAN+rVV10": {"on_each_pair's_order": {"agree": 3, "disagree": 0}, "mean_difference": -0.01, "mean_absolute_difference_as_percent_of_the_mean_size": 0.8}, "RPBE against r²SCAN+rVV10": {"on_each_pair's_order": {"agree": 3, "disagree": 0}, "mean_difference": 0.18, "mean_absolute_difference_as_percent_of_the_mean_size": 15.2}}}, {"quantity": "the largest rise on the whole way from the reactants to the products, any desorption included, in eV", "methods_and_checks": ["Plane-wave PAW DFT on slabs in VASP 6.6.1, with no zero-point terms. A learned potential proposed the structures, r²SCAN+rVV10 converged them, and any other method is a single point on those. Where 17 saddles from the same search were set against experiments, mostly for small molecules on silicon and metals, r²SCAN+rVV10's energy from the gas was off by 0.38 eV on average (70% of their mean size), and too low in 16. Against seven measured activation energies of eliminations from silanes, halodisilanes and germanes in the gas, r²SCAN+rVV10 with zero-point terms was off by 0.18 eV on average (8%), and missed our mark on the changes between like reactions (0.28 eV off, or about 100% of their mean size). On those molecules ωB97M-V (7%) and CCSD(T) (5%) met our marks. The highest step of one atom's removal didn't predict the measured activation energies of eight whole etches of Si and SiO₂, and missed our mark. Three of those, all by halogens or their atoms, had a stage for which no path to a stable product was found, and the other five were off by 0.8 eV on average (about 80%). These checks, and any counts of repeated searches, are from calculations in our DFT code, another code. The quickest 26 of 28 steps that were searched afresh in both codes had the same sort of outcome, though in one a search found only a part of the path. Their r²SCAN+rVV10 barriers and other energies differed by a mean 0.018 eV (under 2%), and by at most 0.05 eV but for two reaction energies (0.13 and 0.28 eV), whose searches probably found different products. The other 2 weren't compared. RPBE has no dispersion term, so can put a state that dispersion binds, as it does a large adsorbed molecule, far too high. The methods' agreement is therefore also counted without it."], "agreement": {"margin": 0.03, "all methods but RPBE": {"on_each_pair's_order": {"agree": 3, "disagree": 0}}, "all methods": {"on_each_pair's_order": {"agree": 3, "disagree": 0}}, "HSE06-D3(BJ) against r²SCAN+rVV10": {"on_each_pair's_order": {"agree": 3, "disagree": 0}, "mean_difference": 0.09, "mean_absolute_difference_as_percent_of_the_mean_size": 7.6}, "rev-vdW-DF2 against r²SCAN+rVV10": {"on_each_pair's_order": {"agree": 3, "disagree": 0}, "mean_difference": -0.01, "mean_absolute_difference_as_percent_of_the_mean_size": 0.8}, "RPBE against r²SCAN+rVV10": {"on_each_pair's_order": {"agree": 3, "disagree": 0}, "mean_difference": 0.18, "mean_absolute_difference_as_percent_of_the_mean_size": 15.2}}}, {"quantity": "the saddle's energy from the gas, in eV", "methods_and_checks": ["Plane-wave PAW DFT on slabs in VASP 6.6.1, with no zero-point terms. A learned potential proposed the structures, r²SCAN+rVV10 converged them, and any other method is a single point on those. Where 17 saddles from the same search were set against experiments, mostly for small molecules on silicon and metals, r²SCAN+rVV10's energy from the gas was off by 0.38 eV on average (70% of their mean size), and too low in 16. Against seven measured activation energies of eliminations from silanes, halodisilanes and germanes in the gas, r²SCAN+rVV10 with zero-point terms was off by 0.18 eV on average (8%), and missed our mark on the changes between like reactions (0.28 eV off, or about 100% of their mean size). On those molecules ωB97M-V (7%) and CCSD(T) (5%) met our marks. The highest step of one atom's removal didn't predict the measured activation energies of eight whole etches of Si and SiO₂, and missed our mark. Three of those, all by halogens or their atoms, had a stage for which no path to a stable product was found, and the other five were off by 0.8 eV on average (about 80%). These checks, and any counts of repeated searches, are from calculations in our DFT code, another code. The quickest 26 of 28 steps that were searched afresh in both codes had the same sort of outcome, though in one a search found only a part of the path. Their r²SCAN+rVV10 barriers and other energies differed by a mean 0.018 eV (under 2%), and by at most 0.05 eV but for two reaction energies (0.13 and 0.28 eV), whose searches probably found different products. The other 2 weren't compared. RPBE has no dispersion term, so can put a state that dispersion binds, as it does a large adsorbed molecule, far too high. The methods' agreement is therefore also counted without it."], "agreement": {"margin": 0.03, "all methods but RPBE": {"on_each_pair's_order": {"agree": 0, "disagree": 1, "too_close_to_tell": 2}}, "all methods": {"on_each_pair's_order": {"agree": 0, "disagree": 2, "too_close_to_tell": 1}}, "HSE06-D3(BJ) against r²SCAN+rVV10": {"on_each_pair's_order": {"agree": 0, "disagree": 1, "too_close_to_tell": 2}, "mean_difference": 0.1, "mean_absolute_difference_as_percent_of_the_mean_size": 14.9}, "rev-vdW-DF2 against r²SCAN+rVV10": {"on_each_pair's_order": {"agree": 2, "disagree": 0, "too_close_to_tell": 1}, "mean_difference": 0.0267, "mean_absolute_difference_as_percent_of_the_mean_size": 4.0}, "RPBE against r²SCAN+rVV10": {"on_each_pair's_order": {"agree": 1, "disagree": 0, "too_close_to_tell": 2}, "mean_difference": 0.527, "mean_absolute_difference_as_percent_of_the_mean_size": 78.2}}}, {"quantity": "the adsorption energy, in eV"}, {"quantity": "the reaction energy, in eV", "methods_and_checks": ["Plane-wave PAW DFT on slabs in VASP 6.6.1, with no zero-point terms. A learned potential proposed the structures, r²SCAN+rVV10 converged them, and any other method is a single point on those. Where 17 saddles from the same search were set against experiments, mostly for small molecules on silicon and metals, r²SCAN+rVV10's energy from the gas was off by 0.38 eV on average (70% of their mean size), and too low in 16. Against seven measured activation energies of eliminations from silanes, halodisilanes and germanes in the gas, r²SCAN+rVV10 with zero-point terms was off by 0.18 eV on average (8%), and missed our mark on the changes between like reactions (0.28 eV off, or about 100% of their mean size). On those molecules ωB97M-V (7%) and CCSD(T) (5%) met our marks. The highest step of one atom's removal didn't predict the measured activation energies of eight whole etches of Si and SiO₂, and missed our mark. Three of those, all by halogens or their atoms, had a stage for which no path to a stable product was found, and the other five were off by 0.8 eV on average (about 80%). These checks, and any counts of repeated searches, are from calculations in our DFT code, another code. The quickest 26 of 28 steps that were searched afresh in both codes had the same sort of outcome, though in one a search found only a part of the path. Their r²SCAN+rVV10 barriers and other energies differed by a mean 0.018 eV (under 2%), and by at most 0.05 eV but for two reaction energies (0.13 and 0.28 eV), whose searches probably found different products. The other 2 weren't compared. RPBE has no dispersion term, so can put a state that dispersion binds, as it does a large adsorbed molecule, far too high. The methods' agreement is therefore also counted without it."], "agreement": {"margin": 0.03, "all methods but RPBE": {"on_each_pair's_order": {"agree": 3, "disagree": 0}}, "all methods": {"on_each_pair's_order": {"agree": 3, "disagree": 0}}, "HSE06-D3(BJ) against r²SCAN+rVV10": {"on_each_pair's_order": {"agree": 3, "disagree": 0}, "mean_difference": 0.06, "mean_absolute_difference_as_percent_of_the_mean_size": 3.7}, "rev-vdW-DF2 against r²SCAN+rVV10": {"on_each_pair's_order": {"agree": 3, "disagree": 0}, "mean_difference": 0.32, "mean_absolute_difference_as_percent_of_the_mean_size": 16.0}, "RPBE against r²SCAN+rVV10": {"on_each_pair's_order": {"agree": 3, "disagree": 0}, "mean_difference": 0.63, "mean_absolute_difference_as_percent_of_the_mean_size": 31.4}}}]}